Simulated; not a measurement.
{"formula": "Sr3Ir4Ge4", "space_group": "I-43m", "property": "Mössbauer parameters", "of": {"nucleus": "193Ir"}, "method": {"name": "r²SCAN", "program": "dft", "known_error": "These runs use's own PAW data, which differ from the ground state's."}, "notes": ["Spin–orbit coupling is left out, which can move the gradients at and beside Ir. In our tests it moved some heavy elements' by next to nothing, and Bi's in Bi₂Se₃ by over half."], "values": {"sites": {"Ir": {"isomer_shift_mm_per_s": -0.29, "quadrupole_splitting_mm_per_s": -0.67, "Vzz_1e21_V_per_m2": -4.35, "asymmetry": 0, "Vzz_axis": "along ⟨111⟩ (towards a neighbouring Ge)"}}}, "structure": {"cell": {"a": 7.71}, "sites": [["Sr", "6b", 0, 0.5, 0.5], ["Ir", "8c", 0.1328, 0.1328, 0.1328], ["Ge", "8c", 0.3127, 0.3127, 0.3127]], "relaxed_in": "r²SCAN", "starting_structure": "a calculated one, made by putting other elements into a structure from the Materials Project or the Crystallography Open Database and relaxing it with the learned potential PET-OMat"}, "ground_state": {"method": "r²SCAN", "program": "dft", "energy_above_hull_meV_per_atom": 0, "magnetic_order": "none"}, "notes_on_the_results": {"notes": ["The parameters are for atoms at rest. Velocities are for the γ ray of 73 keV. The splitting has the sign of eQVzz, for the ground level's tabulated quadrupole moment Q of +751 mb (Stone, IAEA, INDC(NDS)-0833, 2021).", "By Löwdin's projections in the DFT code, Ir's d orbitals hold 8.09 electrons, and dxy + dx²−y² − (dxz + dyz)/2 − dz² is +0.07, with z along the axis of Vzz. These counts move charge from anions to cations, so they compare only between sites with like neighbours, and to about 0.03 electron. A positive imbalance makes Vzz more positive, but uneven p orbitals, which aren't counted, often outweigh it.", "The isomer shift is against Ir metal, from the density at the nucleus by a straight line that is fitted to the measured shifts of 7 sites. So few sites make the known error itself unsure, and five of them are complex ions, which we calculated in salts of our own choice."]}, "run_times": {"this_property": ["r²SCAN single point with electric field gradients (11 atoms, 10×10×10 k-mesh): 52 s on 4 vCPUs (Intel Xeon).", "r²SCAN single point with electric field gradients on a coarser k-mesh as a check (11 atoms, 8×8×8 k-mesh): 21 s on 4 vCPUs (Intel Xeon).", "r²SCAN single point (11 atoms, 8×8×8 k-mesh): 28 s on 4 vCPUs (AMD EPYC).", "Together these used 6.7 vCPU-minutes."]}}